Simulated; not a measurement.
{"formula": "C16H18NO3P", "space_group": "P-1", "property": "spin–orbit splittings at the band edges", "method": {"name": "r²SCAN with spin–orbit coupling", "program": "dft", "known_error": "In our tests on 11 semiconductors with no atom heavier than tellurium, r²SCAN's split-off energies were typically 5% under the measured ones (in Carrier and Wei, arXiv:cond-mat/0403409), while its gaps are usually too narrow, and its spin splittings have had only one test against measurement (Sakano et al., arXiv:1205.3005)."}, "notes": ["The bands, and so the gap, were made self-consistent with spin–orbit coupling, with no atom moved.", "The crystal has an inversion, which with time reversal keeps every level twofold, so no band's spins are split.", "Coordinates of k are in the reciprocal axes of the conventional cell.", "The remaining notes are on the crystal's structure and ground state.", "In a crystal of molecules, the gap in r²SCAN+rVV10 was typically 35 to 45% narrower than by G₀W₀ in our tests."], "values": {"r²SCAN_gap_without_the_coupling_eV": 4.37, "r²SCAN_gap_with_the_coupling_eV": 4.37, "valence_top_at": "near k = (0.46, 0.13, 0.33)", "conduction_bottom_at": "zone-boundary point k = (0.5, 0.5, 0.5)", "valence_spin_splitting_meV": 0, "valence_spin_splitting_coefficient_α_eV_Å": 0, "conduction_spin_splitting_meV": 0, "conduction_spin_splitting_coefficient_α_eV_Å": 0}, "structure": {"cell": {"a": 8.013, "b": 8.092, "c": 11.131, "alpha": 85.79, "beta": 88.2, "gamma": 77.58}, "sites": [["C", "2i", 0.0096, 0.2925, 0.4782], ["C", "2i", 0.0266, 0.5631, 0.8551], ["C", "2i", 0.0429, 0.0751, 0.3411], ["C", "2i", 0.1182, 0.1747, 0.4108], ["C", "2i", 0.1332, 0.9112, 0.6619], ["C", "2i", 0.1638, 0.4127, 0.1399], ["C", "2i", 0.167, 0.6863, 0.5262], ["C", "2i", 0.2056, 0.0313, 0.7315], ["C", "2i", 0.2377, 0.7876, 0.5963], ["C", "2i", 0.2444, 0.531, 0.1846], ["C", "2i", 0.2676, 0.272, 0.0909], ["C", "2i", 0.3081, 0.1531, 0.4126], ["C", "2i", 0.4212, 0.5136, 0.1858], ["C", "2i", 0.4442, 0.2521, 0.0872], ["C", "2i", 0.4801, 0.6285, 0.8653], ["C", "2i", 0.498, 0.3566, 0.763], ["H", "2i", 0.0651, 0.3691, 0.5349], ["H", "2i", 0.0724, 0.5762, 0.762], ["H", "2i", 0.0671, 0.6575, 0.906], ["H", "2i", 0.0898, 0.4374, 0.8922], ["H", "2i", 0.1407, 0.001, 0.9165], ["H", "2i", 0.2099, 0.1466, 0.6743], ["H", "2i", 0.2089, 0.1779, 0.0548], ["H", "2i", 0.2484, 0.5923, 0.4735], ["H", "2i", 0.3367, 0.9745, 0.7574], ["H", "2i", 0.3441, 0.2322, 0.4786], ["H", "2i", 0.3577, 0.189, 0.3241], ["H", "2i", 0.3703, 0.021, 0.4353], ["H", "2i", 0.3751, 0.7724, 0.6009], ["H", "2i", 0.3423, 0.6438, 0.8691], ["H", "2i", 0.363, 0.409, 0.7461], ["H", "2i", 0.4388, 0.687, 0.3208], ["H", "2i", 0.493, 0.7554, 0.1741], ["H", "2i", 0.4763, 0.8553, 0.9542], ["P", "2i", 0.1007, 0.8565, 0.1712], ["O", "2i", 0.1396, 0.6709, 0.2357], ["O", "2i", 0.155, 0.9566, 0.2771], ["O", "2i", 0.1956, 0.8712, 0.0569], ["N", "2i", 0.1053, 0.0793, 0.8407]], "relaxed_in": "r²SCAN+rVV10", "starting_structure": "a measured one from the Crystallography Open Database"}, "ground_state": {"method": "r²SCAN+rVV10", "program": "dft", "energy_above_hull_meV_per_atom": 158, "magnetic_order": "none"}, "notes_on_the_results": {"notes": ["Without the coupling, neither edge is a threefold level that lies clear of the other bands, so no split-off energy is given."]}, "run_times": {"this_property": ["r²SCAN single point, 2 runs (78 atoms): 13 s (18 k-points) and 42 s (60 k-points) on 16 vCPUs (Intel Xeon).", "r²SCAN single point with band energies, 3 runs (78 atoms, 18 k-points): from 20 s (bands at 66 k-points) to 41 s (bands at 46 k-points) on 16 vCPUs, summing to 88 s.", "r²SCAN+SOC single point with band energies (78 atoms, 18 k-points, with a search for the band edges over many further k-points): 59 s on 16 vCPUs (Intel Xeon).", "Together these used 54 vCPU-minutes."]}}